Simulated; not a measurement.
{"formula": "SrRu(BO3)2", "space_group": "R-3", "property": "relaxed structure and formation energy", "method": {"name": "r²SCAN", "program": "dft", "known_error": "On oxides and halides in our tests, it missed measured formation enthalpies by 0.07 eV per atom and volumes by 1% on average. Its competing phases and elements may have used any of our builds. Put on one zero, their energies agreed within 0.13 meV per atom in nine of ten, but about one magnetic run in fifty ended in another state."}, "notes": ["A learned potential took the relaxation's first steps, and DFT finished it. No distortion of lower symmetry was looked for, except any that an order of spins or orbitals brings, so the crystal may be unstable against one.", "The hull is built from a list of measured and predicted phases of these elements, in the same method. Most of those were relaxed by a learned potential and then loosely by DFT, which in a few left the potential's cell as it was.", "In our tests the cohesive energies of 22 transition metals missed by 0.4 eV per atom on average, and a compound carries its elements' errors in proportion.", "Our list of phases has no other structure of this formula, so none was compared.", "Its gap is called direct or indirect in the zone of the magnetic cell, which is twice as large as the crystal's primitive cell and folds its bands.", "The calculation leaves out spin–orbit coupling, which is strong on Ru, and can change or remove the moments, and with them the order and any gap.", "r²SCAN can choose the wrong magnetic order, or give one to a crystal that really has none."], "caution": "Some of these results are doubtful; see the notes after them.", "structure": {"cell": {"a": 4.891, "c": 16.62}, "sites": [["Sr", "3a", 0, 0, 0], ["Ru", "3b", 0, 0, 0.5], ["B", "6c", 0, 0, 0.2324], ["O", "18f", 0.0315, 0.4133, 0.9033]], "relaxed_in": "r²SCAN", "before_relaxation": {"source": "a calculated one from the Open Quantum Materials Database", "space_group": "R-3", "cell": {"a": 4.923, "c": 16.342}, "sites": [["Sr", "3a", 0, 0, 0], ["Ru", "3b", 0, 0, 0.5], ["B", "6c", 0, 0, 0.2331], ["O", "18f", 0.0323, 0.4147, 0.9042]]}}, "values": {"formation_energy_eV_per_atom": -2.333, "energy_above_hull_meV_per_atom": 71, "cohesive_energy_eV_per_atom": 6.08, "band_gap_eV": 0.5, "gap_is_direct": false, "least_direct_gap_eV": 0.57, "density_g_per_cm3": 4.43, "volume_Å3_per_atom": 11.48, "magnetic_order": "antiferromagnetic", "kind_of_order_is_decided_in_this_method": true, "net_moment_μB_per_formula_unit": 0.0, "dimensions_of_bonding": 3, "is_polar": false, "nearest_neighbours_Å": {"B–O": 1.37, "Ru–O": 2.0, "Sr–O": 2.53}, "neighbours": {"Sr": "6 O at 2.53 Å [SrO₆ octahedron, angles 84 to 96°; 6 more O at 3.36 Å]", "Ru": "6 O at 2.00 Å [RuO₆ octahedron]", "B": "3 O at 1.37 Å", "O": "1 B at 1.37 Å, 1 Ru at 2.00 Å (B–O–Ru 127°) and 1 Sr at 2.53 Å"}, "shortest_distances_of_other_pairs_Å": {"Sr–Ru": 3.96}, "lowest_mixture_of_other_formulas": [{"formula": "SrB2O4", "space_group": "P2_1/c", "share_of_atoms": 0.7, "formation_energy_eV_per_atom": -2.923, "structure_is_by_analogy": true}, {"formula": "RuO2", "space_group": "P4_2/mnm", "share_of_atoms": 0.3, "formation_energy_eV_per_atom": -1.193, "structure_is_from": "the Materials Project"}], "energy_above_that_mixture_meV_per_atom": 71}, "notes_on_the_results": {"notes": ["Through its 6 O, Sr shares corners with 6 Ru and 6 B. Through its 6 O, Ru shares corners with 6 Sr and 6 B. Through its 3 O, B shares corners with 3 Sr and 3 Ru.", "The formation energy is relative to fcc Sr (ferromagnetic in r²SCAN, unlike the real metal; the moments lower that metal by about 8 meV per Sr atom), hcp Ru, α-rhombohedral B and O₂ molecules.", "The SrB₂O₄ in the mixture lies 7 meV per atom below a measured form, which is in space group Pbcn (COD 2004652).", "In its magnetic order, a distortion strains the crystal by up to 2.2% and shifts atoms by up to 0.04 Å, which is averaged out in the structure that is given. Before that averaging, Ru has 6 O (2 at 1.95, 2 at 2.01 and 2 at 2.03 Å).", "Without a U, the gap in r²SCAN of a compound with moments on an open d shell can be several times too narrow."]}, "run_times": {"relaxation_and_ground_state": ["The learned potential PET-MAD, first guess at the structure, which DFT may not use (10 atoms): 11 s on 4 vCPUs (AMD EPYC).", "r²SCAN single point, 5 runs (10 atoms): from 7 s (196 k-points, light settings) to 12 s (256 k-points, spin-polarised, light settings) on 4 vCPUs (AMD EPYC), summing to 51 s.", "r²SCAN single point, 10 runs (spin-polarised): from 6 s (20 atoms, 98 k-points, light settings) to 39 s (40 atoms, 64 k-points, light settings) on 16 vCPUs (AMD EPYC), summing to 3.1 min.", "r²SCAN relaxation, 3 runs (spin-polarised): from 6 s (10 atoms, 196 k-points, 7 steps) to 46 s (20 atoms, 90 k-points, 12 steps) on 16 vCPUs, summing to 94 s.", "r²SCAN single point with band energies, 3 runs (20 atoms, 168 k-points, spin-polarised): from 25 s (bands at 45 k-points) to 65 s (bands at 323 k-points) on 16 vCPUs (AMD EPYC), summing to 1.9 min.", "Together these used 1.8 vCPU-hours."]}}